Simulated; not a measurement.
{"formula": "SrCuF5", "space_group": "C2/c", "property": "relaxed structure and formation energy", "method": {"name": "r²SCAN", "program": "dft", "known_error": "On oxides and halides in our tests, it missed measured formation enthalpies by 0.07 eV per atom and volumes by 1% on average. Its competing phases and elements may have used any of our builds. Put on one zero, their energies agreed within 0.13 meV per atom in nine of ten, but about one magnetic run in fifty ended in another state."}, "notes": ["The hull is built from a list of measured and predicted phases of these elements, in the same method. Most of those were relaxed by a learned potential and then loosely by DFT, which in a few left the potential's cell as it was.", "In our tests the cohesive energies of 22 transition metals missed by 0.4 eV per atom on average, and a compound carries its elements' errors in proportion.", "A label such as F1 counts that element's sites, in the structure's order.", "The formation energy is relative to fcc Sr (ferromagnetic in r²SCAN, unlike the real metal; the moments lower that metal by about 8 meV per Sr atom), fcc Cu and F₂ molecules.", "Our list of phases has no other structure of this formula, so none was compared.", "r²SCAN can choose the wrong magnetic order, or give one to a crystal that really has none."], "caution": "Some of these results are doubtful; see the notes after them.", "structure": {"cell": {"a": 9.237, "b": 6.625, "c": 7.688, "beta": 114.74}, "sites": [["Sr", "4e", 0, 0.4523, 0.25], ["Cu", "4a", 0, 0, 0], ["F", "4e", 0, 0.0559, 0.25], ["F", "8f", 0.0187, 0.2809, 0.9769], ["F", "8f", 0.2184, 0.028, 0.6126]], "relaxed_in": "r²SCAN", "before_relaxation": {"source": "a guess, made by putting other elements into another crystal's structure, and relaxing or resizing it with learned potentials", "space_group": "C2/c", "cell": {"a": 9.196, "b": 6.491, "c": 7.985, "beta": 115.69}, "sites": [["Sr", "4e", 0, 0.4482, 0.25], ["Cu", "4a", 0, 0, 0], ["F", "4e", 0, 0.0571, 0.25], ["F", "8f", 0.0148, 0.2882, 0.977], ["F", "8f", 0.2135, 0.0216, 0.6078]]}}, "values": {"formation_energy_eV_per_atom": -2.755, "energy_above_hull_meV_per_atom": 12, "cohesive_energy_eV_per_atom": 4.2, "band_gap_eV": 1.31, "gap_is_direct": false, "least_direct_gap_eV": 1.37, "density_g_per_cm3": 3.83, "volume_Å3_per_atom": 15.26, "magnetic_order": "antiferromagnetic", "kind_of_order_is_decided_in_this_method": true, "net_moment_μB_per_formula_unit": 0.0, "dimensions_of_bonding": 3, "is_polar": false, "nearest_neighbours_Å": {"Cu–F": 1.84, "Sr–F": 2.37}, "neighbours": {"Sr": "7 F at 2.37 to 2.63 Å [distorted SrF₇ pentagonal bipyramid]", "Cu": "6 F (2 at 1.84, 2 at 1.88 and 2 at 1.96 Å) [CuF₆ octahedron, angles 87 to 93°]", "F1": "2 Cu at 1.96 Å (158° apart) and 1 Sr at 2.63 Å", "F2": "1 Cu at 1.88 Å and 2 Sr at 2.44 and 2.46 Å", "F3": "1 Cu at 1.84 Å and 1 Sr at 2.37 Å"}, "shortest_distances_of_other_pairs_Å": {"Sr–Cu": 3.56, "Cu–Cu": 3.84, "Sr–Sr": 3.9}, "lowest_mixture_of_other_formulas": [{"formula": "CuF3", "space_group": "R-3c", "share_of_atoms": 0.571, "formation_energy_eV_per_atom": -1.662, "structure_is_from": "our own calculations"}, {"formula": "SrF2", "space_group": "Fm-3m", "share_of_atoms": 0.429, "formation_energy_eV_per_atom": -4.24, "structure_is_from": "the Materials Project"}], "energy_above_that_mixture_meV_per_atom": 12}, "notes_on_the_results": {"notes": ["A learned potential took the relaxation's first steps, and DFT finished it. Its relaxation looked for no distortion of lower symmetry, except any that an order of spins or orbitals brings. A separate calculation of its harmonic phonons, in the same method, gave an imaginary mode. That may mean that the crystal would distort at 0 K, but in a metal or a magnet it can also be only an error of that calculation. These values are for the structure as given.", "Through its 7 F, Sr shares edges with 2 Sr and 2 Cu, and corners with 4 Cu. Through its 6 F, Cu shares edges with 2 Sr, and corners with 4 Sr and 2 Cu (Cu–F–Cu 158°).", "The relaxed crystal is itself among the listed phases, one built by analogy with a form of CuMgF₅.", "The band gap is indirect, from the zone-boundary point k = (0.5, 0.5, −0.5) to the zone-boundary point k = (0, 0, 0.5). The least direct gap lies at the zone-boundary point k = (0.5, 0.5, −0.5). Here k is in the reciprocal axes of the conventional cell.", "Without a U, the gap in r²SCAN of a compound with moments on an open d shell can be several times too narrow."]}, "run_times": {"relaxation_and_ground_state": ["The learned potential PET-MAD, first guess at the structure, which DFT may not use (14 atoms): 21 s on 4 vCPUs (AMD EPYC).", "r²SCAN single point, 2 runs (14 atoms): 14 s (100 k-points, light settings) and 18 s (48 k-points, spin-polarised) on 4 vCPUs (AMD EPYC).", "r²SCAN single point, 15 runs (spin-polarised): from 7 s (14 atoms, 96 k-points, light settings) to 29 s (56 atoms, 24 k-points, light settings) on 16 vCPUs (AMD EPYC), summing to 3.5 min.", "r²SCAN relaxation, 3 runs (14 atoms, spin-polarised): from 10 s (100 k-points, 2 steps) to 22 s (192 k-points, 7 steps) on 16 vCPUs (AMD EPYC), summing to 47 s.", "r²SCAN single point with band energies, 3 runs (14 atoms, 196 k-points, spin-polarised): from 23 s (bands at 90 k-points) to 30 s (bands at 181 k-points) on 16 vCPUs (AMD EPYC), summing to 80 s.", "Together these used 93 vCPU-minutes."]}}